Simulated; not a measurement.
{"film": "amorphous SiOCN with 11% H", "gas": "H₂O", "bond": "Si–C", "reaction": "Si–C + H₂O → Si–OH + H–C", "method": "Plane-wave PAW DFT in VASP 6.6.1, at Γ, in fixed periodic cells with one molecule and no spin. The learned potential PET-MAD, with D3(BJ), proposed paths from each bond's roomiest sides, chose the bonds that DFT repeats, and chose the optimiser's steps. r²SCAN+rVV10 converged every minimum and saddle on its own forces at 400 eV, and relaxed down both sides of each saddle. Vibrations, and the energies that an outcome or a doubt quotes, are also at those settings. The other energies are single points at those structures, at 600 eV and with harder PAW datasets for most non-metals, in r²SCAN+rVV10, r²SCAN, rev-vdW-DF2 and PBE0-D3(BJ), of which the last three may prefer other structures. The top and the products were also tried as a triplet and with opposed spins, in r²SCAN+rVV10.", "cells": "The film is modelled by 5 periodic cells, with no surface, which were chosen from 12 for a low energy and a wide gap. Each was built from chosen groups, with no dangling bond, by Wooten, Winer and Weaire's bond switching on our own rough springs, at a chosen 2.25 g/cm³, so its chemistry is assumed, and a deposited film has more defects. The learned potential PET-MAD-S 1.6 then relaxed each, with or without a brief anneal, and kept whichever of 40 or more local disturbances lowered it, and r²SCAN+rVV10 relaxed it to zero stress. This record uses 3 of them, with their atoms relaxed again in VASP.", "atoms_in_a_cell": {"Si": 40, "O": 40, "N": 18, "C": 10, "H": 14}, "check_against_measurements": "These reactions missed our check against the literature, which is thin, and covers only H₂O and H₂ at Si–O, Ge–O, Si–Si and Si–N. With zero-point energies, r²SCAN+rVV10's lowest energies of reaction were 0.5 to 1.6 eV under four measured enthalpies, in silica, a sodium silicate and amorphous silicon, with one sign right. That mean error of 1.1 eV, or 530% of their size, misses both our first mark of 35% and the looser 0.3 eV that replaced it. Looking afterwards, we found each measured value between our lowest and typical ones, so these quickly made cells' most strained bonds are probably weaker than those that such measurements see. Only two of three measured orders were right, as H₂ came out harder to free from silicon than from its nitride. Two barriers met their mark of 25% on average, which says little: H₂'s release from silicon was 36% too high, and SiO₂'s typical barrier for H₂O matched a value that a model only extrapolates from the growth of cracks.", "known_errors": "In 14 such reactions of small molecules, all four functionals put the top too low against CCSD(T), by 0.16 to 0.23 eV on average (12 to 18%). So their agreement doesn't bound the error, and a rate may be 10³ to 10⁴ times too high at 25 °C, though tunnelling would raise the true one. Their energies of reaction were 0.03 to 0.05 eV off (4 to 8%). At 26 bonds in films, none of them a sulphide or selenide, our second DFT code agreed in r²SCAN+rVV10 to about 0.01 eV (1 to 2%). So did a 2×2×2 mesh, but for In₂O₃ and silicon's Si–Si, where it was 0.05 to 0.08 eV higher (3 to 13%). The search can miss the molecule's lowest pose near a bond, which leaves a barrier too low. The rest is by the learned potential. In a cell twice as wide, tops moved by 0.05 eV on average (3%) and products by 0.08 eV (13%), mostly down. The choice of random bonds leaves a typical value unsure by about 0.2 eV (11% of a top, and 27% of an energy of reaction), and a lowest value depends on these cells' few most strained bonds. In eight cases of silicon's compounds with no metal, a search with twice the effort moved no lowest or median top or energy of reaction by over 0.07 eV (7% of their mean size).", "definitions": "The molecule H–Y splits across one of the film's bonds M–X, to give M–Y and X–H. Here M is Si, X is C, and Y is the molecule's O. Energies over the free gas include the strain of making room in a cell of fixed volume, which a surface would spare, and which can outweigh the bonds' own energies in a dense film or for a large molecule. The molecule reacts alone, inside the film. A second molecule, a surface, a charge or a radical can lower the barrier greatly. Other reactions, as where H goes to an atom that isn't bonded to M, weren't searched, and may be easier or end lower. These products too may lie lower once they have moved further apart. The top is the path's highest saddle, and the barrier counts from the lowest minimum found before it, which is usually the intact molecule near the bond or bound to M. Its way through the film to that minimum isn't included, and may be the slower step. The potential also proposed other forms of the molecule and of the products near the path's two ends, and the ways between those and the path weren't followed. The energy of reaction is that of the products' lowest form found. Where the film relaxed lower once the gas was taken away, energies count from that. Rates are for one bond, by harmonic transition-state theory, with no tunnelling or back reaction. Only the molecule, M, X and X's own H vibrate, none more softly than 60 cm⁻¹. A prefactor goes with the barrier as given, and so holds the zero-point term. The rate at 1 bar is the rate once there times the chance that a molecule is there, in equilibrium with an ideal gas, and free energies have each gas at 1 bar. The film needn't last at these temperatures.", "search": "The cells have 90 such bonds. The potential searched 24 at random, and 24 more whose tops or products were their cell's lowest in a quicker look at the rest. At the random ones it found a saddle at 20, no path at 2 and products that didn't last at 2. Those counts aren't DFT's.", "summary_eV": {"the lowest top over the free gas": {"r²SCAN+rVV10": 0.39, "r²SCAN": 0.6, "rev-vdW-DF2": 0.7, "PBE0-D3(BJ)": 0.41}, "the barrier at the bond with the lowest top": {"r²SCAN+rVV10": 1.2, "r²SCAN": 1.2, "rev-vdW-DF2": 1.43, "PBE0-D3(BJ)": 1.16}, "the lowest energy of reaction": {"r²SCAN+rVV10": -3.13, "r²SCAN": -2.96, "rev-vdW-DF2": -2.58, "PBE0-D3(BJ)": -3.19}, "a typical top over the free gas": {"r²SCAN+rVV10": 1.6, "r²SCAN": 1.81, "rev-vdW-DF2": 1.68, "PBE0-D3(BJ)": 1.7, "note": "It's over 3 bonds."}, "a typical barrier": {"r²SCAN+rVV10": 2.16, "r²SCAN": 2.16, "rev-vdW-DF2": 2.14, "PBE0-D3(BJ)": 2.17, "note": "It's over 3 bonds."}, "a typical energy of reaction": {"r²SCAN+rVV10": -0.16, "r²SCAN": 0.04, "rev-vdW-DF2": 0.05, "PBE0-D3(BJ)": -0.1, "note": "It's over 3 bonds."}}, "methods_agree_on": {"the sign of the lowest energy of reaction": true, "the sign of a typical energy of reaction": false, "the order of the bonds' tops": false, "the order of their energies of reaction": false}, "bonds": [{"cell": 1, "atoms_M_and_X": [24, 99], "chosen_for": "being typical", "outcome": "The path has one saddle.", "over_the_free_gas_and_the_bare_film_eV": {"before the top": {"r²SCAN+rVV10": -0.43, "r²SCAN": -0.21, "rev-vdW-DF2": -0.33, "PBE0-D3(BJ)": -0.34}, "top": {"r²SCAN+rVV10": 1.58, "r²SCAN": 1.76, "rev-vdW-DF2": 1.7, "PBE0-D3(BJ)": 1.62}, "products": {"r²SCAN+rVV10": -0.24, "r²SCAN": -0.08, "rev-vdW-DF2": 0.01, "PBE0-D3(BJ)": -0.24}}, "barrier_eV": {"r²SCAN+rVV10": 2.01, "r²SCAN": 1.98, "rev-vdW-DF2": 2.03, "PBE0-D3(BJ)": 1.96}, "r²SCAN+rVV10": {"zero-point_energies_to_add_eV": {"before the top": 0.08, "top": -0.04, "products": 0.16}, "top's_imaginary_wavenumber_with_the_rest_of_the_film_held_per_cm": 903, "bare_film": {"M's_neighbours_Å": "O 1.64, O 1.66, N 1.80, C 1.88", "X's_neighbours_Å": "Si 1.84, Si 1.88, Si 1.95, Si 1.97", "angles_at_X_from_M_degrees": [105, 111, 122], "distances_Å": {"M–X": 1.88}, "Bader_charges": {"M": 3.06, "X": -2.73}, "gap_at_Γ_eV": {"r²SCAN+rVV10": 4.89, "PBE0-D3(BJ)": 6.67}}, "before the top": {"distances_Å": {"M–X": 1.88, "M–Y": 3.66, "Y–H": 0.97, "X–H": 3.91}, "Bader_charges": {"M": 3.06, "X": -2.73, "Y": -1.26, "H": 0.64}, "Y's_neighbours_Å": "H 0.97, H 0.97", "gap_at_Γ_eV": {"r²SCAN+rVV10": 4.9, "PBE0-D3(BJ)": 6.68}}, "top": {"distances_Å": {"M–X": 2.31, "M–Y": 1.77, "Y–H": 1.26, "X–H": 1.29}, "Bader_charges": {"M": 3.13, "X": -2.52, "Y": -1.38, "H": 0.43}, "gap_at_Γ_eV": {"r²SCAN+rVV10": 4.7, "PBE0-D3(BJ)": 6.45}}, "products": {"distances_Å": {"M–X": 2.85, "M–Y": 1.67, "Y–H": 2.38, "X–H": 1.08}, "Bader_charges": {"M": 3.2, "X": -2.12, "Y": -1.47, "H": 0.05}, "Y's_neighbours_Å": "H 0.97, Si 1.67", "other_bonds_changed": {"made": {"Si–O(Y)": 1}}, "gap_at_Γ_eV": {"r²SCAN+rVV10": 4.76, "PBE0-D3(BJ)": 6.56}}, "atoms_about_M_at_the_top_Å": "Si(M) 0.00 0.00 0.00; O 0.26 1.14 -1.15; O -1.20 -1.07 -0.50; O(Y) 0.76 0.92 1.31; N 1.28 -1.23 0.15; H(H) -0.37 1.46 1.21; C(X) -1.61 1.42 0.84; H 1.08 0.52 2.14; Si 1.49 1.03 -2.21; Si -0.90 -2.66 -0.81; Si 2.79 -0.92 -0.60; Si -2.17 0.28 2.17; O -1.19 -0.85 2.93; Si -3.16 1.75 -0.22; Si -1.21 3.27 1.44; H 0.33 3.78 -0.32; O -3.35 -0.70 1.70; O -2.80 2.74 -1.47; O -0.12 3.27 2.64; N -2.81 1.40 3.26; N -4.23 2.58 0.86; O -2.51 3.90 2.23; Si -3.64 2.73 2.49", "rates": {"25 °C": {"log10_prefactor_per_s": 14.0, "log10_rate_once_there_per_s": -20.0, "log10_rate_at_1_bar_per_s": -20.9, "its_range_over_the_methods": [-24.0, -20.9], "free_energy_of_reaction_eV": 0.38}, "400 °C": {"log10_prefactor_per_s": 12.8, "log10_rate_once_there_per_s": -2.3, "log10_rate_at_1_bar_per_s": -6.5, "its_range_over_the_methods": [-7.9, -6.5], "free_energy_of_reaction_eV": 1.05}, "900 °C": {"log10_prefactor_per_s": 12.4, "log10_rate_once_there_per_s": 3.7, "log10_rate_at_1_bar_per_s": -1.4, "its_range_over_the_methods": [-2.2, -1.4], "free_energy_of_reaction_eV": 1.92}}}}, {"cell": 2, "atoms_M_and_X": [5, 108], "chosen_for": "being typical", "outcome": "The path has one saddle. The barrier counts from another minimum of the molecule's, which lies 0.05 eV under the path's start.", "over_the_free_gas_and_the_bare_film_eV": {"before the top": {"r²SCAN+rVV10": -0.43, "r²SCAN": -0.22, "rev-vdW-DF2": -0.33, "PBE0-D3(BJ)": -0.34}, "top": {"r²SCAN+rVV10": 1.65, "r²SCAN": 1.87, "rev-vdW-DF2": 1.72, "PBE0-D3(BJ)": 1.74}, "products": {"r²SCAN+rVV10": 0.08, "r²SCAN": 0.28, "rev-vdW-DF2": 0.33, "PBE0-D3(BJ)": 0.1}}, "barrier_eV": {"r²SCAN+rVV10": 2.07, "r²SCAN": 2.09, "rev-vdW-DF2": 2.05, "PBE0-D3(BJ)": 2.08}, "r²SCAN+rVV10": {"zero-point_energies_to_add_eV": {"before the top": 0.08, "top": -0.02, "products": 0.16}, "top's_imaginary_wavenumber_with_the_rest_of_the_film_held_per_cm": 1176, "bare_film": {"M's_neighbours_Å": "O 1.61, O 1.63, N 1.77, C 1.88", "X's_neighbours_Å": "H 1.10, H 1.10, Si 1.87, Si 1.88", "angles_at_X_from_M_degrees": [106, 106, 129], "distances_Å": {"M–X": 1.88}, "Bader_charges": {"M": 3.11, "X": -1.49}, "gap_at_Γ_eV": {"r²SCAN+rVV10": 4.34, "PBE0-D3(BJ)": 6.04}}, "before the top": {"distances_Å": {"M–X": 1.88, "M–Y": 5.12, "Y–H": 0.97, "X–H": 5.49}, "Bader_charges": {"M": 3.11, "X": -1.48, "Y": -1.26, "H": 0.64}, "Y's_neighbours_Å": "H 0.97, H 0.97", "gap_at_Γ_eV": {"r²SCAN+rVV10": 4.38, "PBE0-D3(BJ)": 6.08}}, "top": {"distances_Å": {"M–X": 2.13, "M–Y": 1.78, "Y–H": 1.12, "X–H": 1.47}, "Bader_charges": {"M": 3.16, "X": -1.37, "Y": -1.42, "H": 0.57}, "gap_at_Γ_eV": {"r²SCAN+rVV10": 4.33, "PBE0-D3(BJ)": 6.02}}, "products": {"distances_Å": {"M–X": 2.8, "M–Y": 1.64, "Y–H": 2.01, "X–H": 1.08}, "Bader_charges": {"M": 3.21, "X": -0.75, "Y": -1.5, "H": 0.05}, "Y's_neighbours_Å": "H 0.99, Si 1.64", "gap_at_Γ_eV": {"r²SCAN+rVV10": 4.36, "PBE0-D3(BJ)": 6.07}}, "atoms_about_M_at_the_top_Å": "Si(M) 0.00 0.00 0.00; O 1.55 -0.48 -0.16; O 0.35 1.37 0.89; O(Y) -0.63 1.02 -1.32; N -1.16 -0.77 1.16; H(H) -0.81 0.01 -1.78; C(X) -0.61 -1.41 -1.48; H -0.19 -2.07 -0.70; H -1.19 1.83 -1.11; H -1.68 -1.60 -1.42; Si -2.68 0.01 1.21; Si -0.04 2.92 0.84; N -1.48 3.23 -0.08; Si 0.03 -2.34 -2.92; O 1.44 -1.80 -3.60; O 0.29 -3.82 -2.25; H -0.81 2.58 -3.54; O -0.10 0.04 -4.49; O -1.07 -2.53 -4.13", "rates": {"25 °C": {"log10_prefactor_per_s": 13.7, "log10_rate_once_there_per_s": -21.4, "log10_rate_at_1_bar_per_s": -22.4, "its_range_over_the_methods": [-26.0, -22.4], "free_energy_of_reaction_eV": 0.69}, "400 °C": {"log10_prefactor_per_s": 12.4, "log10_rate_once_there_per_s": -3.1, "log10_rate_at_1_bar_per_s": -7.3, "its_range_over_the_methods": [-8.9, -7.3], "free_energy_of_reaction_eV": 1.34}, "900 °C": {"log10_prefactor_per_s": 12.0, "log10_rate_once_there_per_s": 3.1, "log10_rate_at_1_bar_per_s": -2.0, "its_range_over_the_methods": [-2.9, -2.0], "free_energy_of_reaction_eV": 2.17}}}}, {"cell": 3, "atoms_M_and_X": [14, 105], "chosen_for": "being typical", "outcome": "The path has one saddle. The barrier counts from another minimum of the molecule's, which lies 0.60 eV under the path's start.", "over_the_free_gas_and_the_bare_film_eV": {"before the top": {"r²SCAN+rVV10": -0.8, "r²SCAN": -0.59, "rev-vdW-DF2": -0.73, "PBE0-D3(BJ)": -0.74}, "top": {"r²SCAN+rVV10": 1.58, "r²SCAN": 1.81, "rev-vdW-DF2": 1.61, "PBE0-D3(BJ)": 1.73}, "products": {"r²SCAN+rVV10": -0.3, "r²SCAN": -0.07, "rev-vdW-DF2": -0.2, "PBE0-D3(BJ)": -0.16}}, "barrier_eV": {"r²SCAN+rVV10": 2.39, "r²SCAN": 2.41, "rev-vdW-DF2": 2.34, "PBE0-D3(BJ)": 2.47}, "r²SCAN+rVV10": {"zero-point_energies_to_add_eV": {"before the top": 0.09, "top": -0.03, "products": 0.15}, "top's_imaginary_wavenumber_with_the_rest_of_the_film_held_per_cm": 1038, "bare_film": {"M's_neighbours_Å": "O 1.65, O 1.66, N 1.71, C 1.86", "X's_neighbours_Å": "H 1.09, H 1.10, Si 1.84, Si 1.86", "angles_at_X_from_M_degrees": [109, 110, 112], "distances_Å": {"M–X": 1.86}, "Bader_charges": {"M": 3.12, "X": -1.48}, "gap_at_Γ_eV": {"r²SCAN+rVV10": 4.68, "PBE0-D3(BJ)": 6.46}}, "before the top": {"distances_Å": {"M–X": 1.86, "M–Y": 5.34, "Y–H": 0.97, "X–H": 3.78}, "Bader_charges": {"M": 3.12, "X": -1.47, "Y": -1.3, "H": 0.64}, "Y's_neighbours_Å": "H 0.97, H 0.98", "gap_at_Γ_eV": {"r²SCAN+rVV10": 4.72, "PBE0-D3(BJ)": 6.5}}, "top": {"distances_Å": {"M–X": 2.18, "M–Y": 1.81, "Y–H": 1.24, "X–H": 1.32}, "Bader_charges": {"M": 3.16, "X": -1.31, "Y": -1.39, "H": 0.47}, "gap_at_Γ_eV": {"r²SCAN+rVV10": 4.55, "PBE0-D3(BJ)": 6.32}}, "products": {"distances_Å": {"M–X": 3.12, "M–Y": 1.63, "Y–H": 2.13, "X–H": 1.08}, "Bader_charges": {"M": 3.2, "X": -0.76, "Y": -1.48, "H": 0.1}, "Y's_neighbours_Å": "H 0.98, Si 1.63", "gap_at_Γ_eV": {"r²SCAN+rVV10": 4.69, "PBE0-D3(BJ)": 6.47}}, "atoms_about_M_at_the_top_Å": "Si(M) 0.00 0.00 0.00; O 0.81 -0.44 -1.39; O 0.32 0.48 1.59; N -0.24 1.72 -0.32; O(Y) -0.26 -1.74 0.43; H(H) -1.31 -1.34 -0.10; C(X) -1.96 -0.47 -0.84; H -1.55 -0.16 -1.80; H -0.16 2.08 -1.27; H -0.11 -2.16 1.30; O 2.17 -1.15 1.42; H -2.53 -1.39 -1.06; Si -3.14 0.74 -0.18; O 2.19 -2.54 -0.82; O 0.85 -3.06 2.57; O -3.50 1.76 -1.46; H -2.48 -0.52 -3.55", "rates": {"25 °C": {"log10_prefactor_per_s": 13.9, "log10_rate_once_there_per_s": -26.4, "log10_rate_at_1_bar_per_s": -26.4, "its_range_over_the_methods": [-27.8, -25.7], "free_energy_of_reaction_eV": 0.29}, "400 °C": {"log10_prefactor_per_s": 12.7, "log10_rate_once_there_per_s": -5.1, "log10_rate_at_1_bar_per_s": -6.8, "its_range_over_the_methods": [-8.5, -6.8], "free_energy_of_reaction_eV": 0.91}, "900 °C": {"log10_prefactor_per_s": 12.3, "log10_rate_once_there_per_s": 2.1, "log10_rate_at_1_bar_per_s": -1.7, "its_range_over_the_methods": [-2.7, -1.7], "free_energy_of_reaction_eV": 1.72}}}}, {"cell": 3, "atoms_M_and_X": [27, 108], "chosen_for": "a low top and low products", "outcome": "The path has one saddle. The barrier counts from another minimum of the molecule's, which lies 0.70 eV under the path's start. That minimum was found close by in another search, which may not be among these runs. The products' lowest form is 0.08 eV under the path's own end.", "over_the_free_gas_and_the_bare_film_eV": {"before the top": {"r²SCAN+rVV10": -0.8, "r²SCAN": -0.59, "rev-vdW-DF2": -0.73, "PBE0-D3(BJ)": -0.74}, "top": {"r²SCAN+rVV10": 0.39, "r²SCAN": 0.6, "rev-vdW-DF2": 0.7, "PBE0-D3(BJ)": 0.41}, "products": {"r²SCAN+rVV10": -3.09, "r²SCAN": -2.92, "rev-vdW-DF2": -2.49, "PBE0-D3(BJ)": -3.16}}, "barrier_eV": {"r²SCAN+rVV10": 1.2, "r²SCAN": 1.2, "rev-vdW-DF2": 1.43, "PBE0-D3(BJ)": 1.16}, "r²SCAN+rVV10": {"zero-point_energies_to_add_eV": {"before the top": 0.09, "top": 0.03, "products": 0.14}, "top's_imaginary_wavenumber_with_the_rest_of_the_film_held_per_cm": 322, "bare_film": {"M's_neighbours_Å": "O 1.65, O 1.68, N 1.76, C 1.98", "X's_neighbours_Å": "H 1.10, H 1.11, Si 1.98, Si 1.98", "angles_at_X_from_M_degrees": [97, 109, 140], "distances_Å": {"M–X": 1.98}, "Bader_charges": {"M": 3.04, "X": -1.33}, "gap_at_Γ_eV": {"r²SCAN+rVV10": 4.68, "PBE0-D3(BJ)": 6.46}}, "before the top": {"distances_Å": {"M–X": 1.98, "M–Y": 5.31, "Y–H": 0.97, "X–H": 5.64}, "Bader_charges": {"M": 3.04, "X": -1.29, "Y": -1.3, "H": 0.64}, "Y's_neighbours_Å": "H 0.97, H 0.98", "gap_at_Γ_eV": {"r²SCAN+rVV10": 4.72, "PBE0-D3(BJ)": 6.5}}, "top": {"distances_Å": {"M–X": 2.47, "M–Y": 1.8, "Y–H": 1.02, "X–H": 1.88}, "Bader_charges": {"M": 3.09, "X": -1.22, "Y": -1.43, "H": 0.68}, "gap_at_Γ_eV": {"r²SCAN+rVV10": 4.31, "PBE0-D3(BJ)": 5.94}}, "products": {"distances_Å": {"M–X": 3.49, "M–Y": 1.62, "Y–H": 2.46, "X–H": 1.09}, "Bader_charges": {"M": 3.23, "X": -0.8, "Y": -1.47, "H": 0.04}, "Y's_neighbours_Å": "H 0.97, Si 1.62", "gap_at_Γ_eV": {"r²SCAN+rVV10": 4.77, "PBE0-D3(BJ)": 6.56}}, "atoms_about_M_at_the_top_Å": "Si(M) 0.00 0.00 0.00; O 1.45 -0.31 0.74; O -0.18 -1.32 -1.00; N 0.36 1.32 -1.09; O(Y) -1.77 -0.08 0.27; H(H) -1.87 0.61 1.02; C(X) -0.48 0.93 2.24; H -2.49 -0.21 -0.40; H 0.45 1.51 2.20; H -0.22 -0.02 2.73; Si 1.65 2.39 -0.69; O -3.37 2.05 1.03; Si -1.35 1.96 3.52; N -4.36 0.23 -1.02; Si -4.55 1.16 0.39; O -0.78 3.50 3.33; O -1.27 1.22 5.03", "rates": {"25 °C": {"log10_prefactor_per_s": 13.1, "log10_rate_once_there_per_s": -7.2, "log10_rate_at_1_bar_per_s": -7.2, "its_range_over_the_methods": [-11.0, -6.5], "free_energy_of_reaction_eV": -2.52}, "400 °C": {"log10_prefactor_per_s": 12.4, "log10_rate_once_there_per_s": 3.5, "log10_rate_at_1_bar_per_s": 1.8, "its_range_over_the_methods": [-0.5, 1.8], "free_energy_of_reaction_eV": -1.92}, "900 °C": {"log10_prefactor_per_s": 12.2, "log10_rate_once_there_per_s": 7.0, "log10_rate_at_1_bar_per_s": 3.3, "its_range_over_the_methods": [2.0, 3.3], "free_energy_of_reaction_eV": -1.15}}}}, {"cell": 3, "atoms_M_and_X": [36, 108], "chosen_for": "a low top", "outcome": "The path has one saddle.", "over_the_free_gas_and_the_bare_film_eV": {"before the top": {"r²SCAN+rVV10": 0.1, "r²SCAN": 0.32, "rev-vdW-DF2": 0.26, "PBE0-D3(BJ)": 0.17}, "top": {"r²SCAN+rVV10": 0.63, "r²SCAN": 0.84, "rev-vdW-DF2": 0.91, "PBE0-D3(BJ)": 0.65}, "products": {"r²SCAN+rVV10": -3.13, "r²SCAN": -2.96, "rev-vdW-DF2": -2.58, "PBE0-D3(BJ)": -3.19}}, "barrier_eV": {"r²SCAN+rVV10": 0.53, "r²SCAN": 0.52, "rev-vdW-DF2": 0.65, "PBE0-D3(BJ)": 0.48}, "r²SCAN+rVV10": {"zero-point_energies_to_add_eV": {"before the top": 0.13, "top": 0.0, "products": 0.1}, "top's_imaginary_wavenumber_with_the_rest_of_the_film_held_per_cm": 364, "bare_film": {"M's_neighbours_Å": "O 1.64, O 1.66, O 1.67, C 1.98", "X's_neighbours_Å": "H 1.10, H 1.11, Si 1.98, Si 1.98", "angles_at_X_from_M_degrees": [101, 102, 140], "distances_Å": {"M–X": 1.98}, "Bader_charges": {"M": 3.09, "X": -1.33}, "gap_at_Γ_eV": {"r²SCAN+rVV10": 4.68, "PBE0-D3(BJ)": 6.46}}, "before the top": {"distances_Å": {"M–X": 2.06, "M–Y": 1.84, "Y–H": 0.98, "X–H": 2.26}, "Bader_charges": {"M": 3.13, "X": -1.27, "Y": -1.41, "H": 0.66}, "Y's_neighbours_Å": "H 0.98, H 1.03, Si 1.84", "gap_at_Γ_eV": {"r²SCAN+rVV10": 4.78, "PBE0-D3(BJ)": 6.57}}, "top": {"distances_Å": {"M–X": 2.55, "M–Y": 1.79, "Y–H": 1.03, "X–H": 1.69}, "Bader_charges": {"M": 3.08, "X": -1.29, "Y": -1.44, "H": 0.64}, "gap_at_Γ_eV": {"r²SCAN+rVV10": 4.28, "PBE0-D3(BJ)": 5.9}}, "products": {"distances_Å": {"M–X": 4.35, "M–Y": 1.62, "Y–H": 2.22, "X–H": 1.09}, "Bader_charges": {"M": 3.25, "X": -0.75, "Y": -1.44, "H": 0.09}, "Y's_neighbours_Å": "H 0.97, Si 1.62", "gap_at_Γ_eV": {"r²SCAN+rVV10": 4.81, "PBE0-D3(BJ)": 6.59}}, "atoms_about_M_at_the_top_Å": "Si(M) 0.00 0.00 0.00; O -1.60 0.37 -0.14; O 0.37 1.63 -0.10; O -0.01 -0.80 1.48; O(Y) 1.68 -0.48 -0.37; H(H) 1.39 -1.13 -1.11; H 2.26 -0.81 0.43; C(X) 0.05 -1.48 -2.07; H -0.64 -0.81 -2.59; H -0.52 -2.36 -1.75; O 2.26 1.47 1.53; O -2.17 0.32 -2.58; N 3.33 -0.98 1.50; Si 1.28 -1.92 -3.39; O 2.74 -2.16 -2.62; O 0.93 -3.22 -4.35", "rates": {"25 °C": {"log10_prefactor_per_s": 15.1, "log10_rate_once_there_per_s": 6.1, "log10_rate_at_1_bar_per_s": -5.5, "its_range_over_the_methods": [-10.2, -5.5], "free_energy_of_reaction_eV": -2.62}, "400 °C": {"log10_prefactor_per_s": 14.3, "log10_rate_once_there_per_s": 10.3, "log10_rate_at_1_bar_per_s": 0.2, "its_range_over_the_methods": [-1.9, 0.2], "free_energy_of_reaction_eV": -2.07}, "900 °C": {"log10_prefactor_per_s": 14.1, "log10_rate_once_there_per_s": 11.8, "log10_rate_at_1_bar_per_s": 2.3, "its_range_over_the_methods": [1.1, 2.3], "free_energy_of_reaction_eV": -1.39}}}}], "run_times": ["r²SCAN+rVV10 relaxation of the film alone, in VASP, 3 runs (122 atoms): 182 to 243 s each on 16 vCPUs (AMD EPYC, Intel Xeon).", "a search for the reaction's paths with the learned potential PET-MAD and D3(BJ), 3 runs (125 atoms): 6,088 to 7,062 s each on 8 vCPUs (AMD EPYC).", "r²SCAN+rVV10 search for the saddle and its two sides, in VASP, with the learned potential PET-MAD choosing the steps, 5 runs (125 atoms): 1,554 to 3,875 s each on 16 vCPUs (AMD EPYC, Intel Xeon).", "r²SCAN+rVV10 relaxation of the products, in VASP, with the learned potential PET-MAD choosing the steps, 5 runs (125 atoms): 186 to 325 s each on 16 vCPUs (AMD EPYC).", "single points in r²SCAN+rVV10, then rev-vdW-DF2, then r²SCAN, then PBE0-D3(BJ), in VASP, 18 runs (3 to 125 atoms): 158 to 2,211 s each on 16 vCPUs (AMD EPYC, Intel Xeon).", "r²SCAN+rVV10 vibrations of the reacting atoms, by finite differences, in VASP, 20 runs (122 to 125 atoms): 653 to 2,815 s each on 16 vCPUs (AMD EPYC, Intel Xeon).", "r²SCAN+rVV10 single points with no spin, opposed spins and as a triplet, in VASP, 10 runs (125 atoms): 488 to 789 s each on 16 vCPUs (AMD EPYC, Intel Xeon).", "r²SCAN+rVV10 relaxation of the film once the gas is taken out, in VASP, with the learned potential PET-MAD choosing the steps, 5 runs (122 atoms): 246 to 340 s each on 16 vCPUs (AMD EPYC).", "r²SCAN+rVV10 relaxation and vibrations of the free gas, in VASP (3 atoms): 507 s on 16 vCPUs (Intel Xeon)."]}